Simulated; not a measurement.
{"formula": "Ag4SF2", "space_group": "P2_1/m", "property": "electric field gradients and quadrupole couplings", "method": {"name": "r²SCAN", "program": "dft", "known_error": "In our tests on 74 crystals, 83 quadrupole couplings of various elements lay typically 10% from the measured ones, and within 25% four times in five, though small ones can be far off."}, "notes": ["The gradients are for atoms at rest. Vzz is the tensor's principal value of largest size. A coupling is the size of eQVzz/h, for the isotope's tabulated quadrupole moment Q (Stone, IAEA, INDC(NDS)-0833, 2021). A site's number counts its element's sites in the structure's order.", "The remaining notes are on the crystal's structure and ground state.", "r²SCAN puts Cu's and Ag's filled d levels too high, so such a compound's gap is typically 0.6 to 1.1 eV too narrow, and can close."], "caution": "Some of these results are doubtful; see the notes after them.", "values": {"sites": {"Ag1": {"Vzz_1e21_V_per_m2": -11.6, "asymmetry": 0.88}, "Ag2": {"Vzz_1e21_V_per_m2": -13.5, "asymmetry": 0.24}, "Ag3": {"Vzz_1e21_V_per_m2": 4.8, "asymmetry": 1.0}, "S": {"Vzz_1e21_V_per_m2": 7.24, "asymmetry": 0.98, "isotope": "33S", "quadrupole_coupling_size_MHz": 12.2, "highest_NQR_line_MHz": 6.98}, "F1": {"Vzz_1e21_V_per_m2": 4.15, "asymmetry": 0.45}, "F2": {"Vzz_1e21_V_per_m2": 8.32, "asymmetry": 0.14}}}, "structure": {"cell": {"a": 6.308, "b": 5.914, "c": 7.143, "beta": 114.11}, "sites": [["Ag", "2e", 0.2026, 0.25, 0.0752], ["Ag", "2e", 0.7208, 0.25, 0.8645], ["Ag", "4f", 0.2668, 0.0058, 0.612], ["S", "2e", 0.9908, 0.25, 0.7068], ["F", "2e", 0.4215, 0.25, 0.4073], ["F", "2e", 0.5845, 0.25, 0.0901]], "relaxed_in": "r²SCAN", "starting_structure": "a calculated one from the Alexandria database"}, "ground_state": {"method": "r²SCAN", "program": "dft", "energy_above_hull_meV_per_atom": 47, "magnetic_order": "none"}, "notes_on_the_results": {"notes": ["By Löwdin's projections, S's p orbital along the axis of Vzz holds 1.53 electrons, and the two across it 1.69 each on average. These counts move charge from anions to cations, so they compare only between sites with like neighbours, and to about 0.03 electron. In our tests an imbalance of under 0.2 electron followed the gradient poorly.", "At Ag1, Ag2, Ag3, F1 and F2, a coarser mesh of k-points may change the gradient by up to a quarter, or by 0.04 × 10²¹ V/m² where it is small.", "Where the asymmetry is near 1, Vzz's sign and axis say little.", "The remaining notes are on the crystal's structure and ground state.", "Started from a learned potential's guess instead, DFT relaxes the crystal into another form, with space group Cmcm and 16.56 Å³ per atom, which is 6 meV per atom lower, and which the energy above the hull doesn't count."]}, "run_times": {"this_property": ["r²SCAN single point with electric field gradients, 2 runs (14 atoms): 14 s (392 k-points) and 25 s (756 k-points) on 16 vCPUs (AMD EPYC).", "r²SCAN single point (14 atoms, 392 k-points): 20 s on 16 vCPUs (AMD EPYC).", "Together these used 16 vCPU-minutes."]}}